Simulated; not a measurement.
{"formula": "BaSi2P2", "space_group": "P4_2mc", "property": "electric field gradients and quadrupole couplings", "method": {"name": "r²SCAN", "program": "dft", "known_error": "In our tests on 74 crystals, 83 quadrupole couplings of various elements lay typically 10% from the measured ones, and within 25% four times in five, though small ones can be far off."}, "notes": ["The gradients are for atoms at rest. Vzz is the tensor's principal value of largest size. A coupling is the size of eQVzz/h, for the isotope's tabulated quadrupole moment Q (Stone, IAEA, INDC(NDS)-0833, 2021). A site's number counts its element's sites in the structure's order."], "caution": "Some of these results are doubtful; see the notes after them.", "structure": {"cell": {"a": 7.509, "c": 8.347}, "sites": [["Ba", "2a", 0, 0, 0], ["Ba", "2c", 0, 0.5, 0.0302], ["Si", "4e", 0.1671, 0.5, 0.6136], ["Si", "4e", 0.3347, 0.5, 0.3704], ["P", "8f", 0.2382, 0.257, 0.7578]], "relaxed_in": "r²SCAN", "starting_structure": "a guess, made by putting other elements into another crystal's structure, and relaxing or resizing it with learned potentials"}, "values": {"sites": {"Ba1": {"Vzz_1e21_V_per_m2": -2.93, "asymmetry": 0.92, "Vzz_axis": "along c", "isotope": "137Ba", "quadrupole_coupling_size_MHz": 16.7, "highest_NQR_line_MHz": 9.46}, "Ba2": {"Vzz_1e21_V_per_m2": 4.53, "asymmetry": 0.48, "Vzz_axis": "at right angles to c", "isotope": "137Ba", "quadrupole_coupling_size_MHz": 25.9, "highest_NQR_line_MHz": 13.4}, "Si1": {"Vzz_1e21_V_per_m2": -1.6, "asymmetry": 0.14}, "Si2": {"Vzz_1e21_V_per_m2": -1.54, "asymmetry": 0.65}, "P": {"Vzz_1e21_V_per_m2": -6.47, "asymmetry": 0.92}}}, "ground_state": {"method": "r²SCAN", "program": "dft", "energy_above_hull_meV_per_atom": 0, "magnetic_order": "none"}, "notes_on_the_results": {"notes": ["Where the asymmetry is near 1, Vzz's sign and axis say little.", "The remaining notes are on the crystal's structure and ground state.", "At its size, the gap in r²SCAN is typically 20 to 40% too narrow, by our tests, and can be under half the real one."]}, "run_times": {"this_property": ["r²SCAN single point with electric field gradients (20 atoms, 5×5×5 k-mesh): 33 s on 4 vCPUs (AMD EPYC)."]}}